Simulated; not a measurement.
{"formula": "BaCu3As2", "space_group": "C2/m", "property": "optical response and colour of a metal", "method": {"name": "r²SCAN", "program": "dft", "known_error": "In our tests on 21 metals, its reflectance near 633 nm missed the measured one by 4 percentage points in the median, but by 19 to 28 in copper, TiN and AuAl₂, and in an earlier test by 38 in VN."}, "notes": ["The spectrum is that of independent particles, without local fields or spin–orbit coupling. The free electrons' damping isn't calculated, but taken as 0.1 eV. The transitions between bands are smeared by 0.1 eV, and their lifetimes, which would smooth peaks and dips, are left out.", "A reflectance is a flat surface's at normal incidence, and the colour is that of its mirror reflection in daylight. They and ε are means over polarisations. The film is free-standing and has that mean ε, and the sunlight is AM1.5G. The sphere is far smaller than the wavelength, and a value for a range is a mean over photon energy.", "r²SCAN puts the filled d bands of Cu too high, so any transitions from them begin too low, in a true metal by some tenths of an eV.", "The lowest plasmon is taken as the first energy at which ε₁ rises through zero with an ε₂ under 2, or under 5 if that zero is sharp. The strongest peak of energy loss can lie far higher. Over 8 eV ε₁ often grazes zero, so the plasmon can be many eV wide, and another zero could have counted. Its energy hasn't been tested against measurement."], "structure": {"cell": {"a": 15.667, "b": 4.076, "c": 7.927, "beta": 113.1}, "sites": [["Ba", "4i", 0.1379, 0, 0.0534], ["Cu", "4i", 0.0536, 0, 0.4087], ["Cu", "4i", 0.3083, 0, 0.5434], ["Cu", "4i", 0.4103, 0, 0.3752], ["As", "4i", 0.1962, 0, 0.6824], ["As", "4i", 0.4761, 0, 0.7617]], "relaxed_in": "r²SCAN", "starting_structure": "a calculated one from the Alexandria database"}, "values": {"unscreened_plasma_energy_of_free_electrons_eV": 3.01, "least_unscreened_plasma_energy_over_polarisations_eV": 1.99, "polarisation_of_plasmon_and_onset": "in the direction in which the crystal conducts best", "lowest_plasmon_eV": 12.91, "interband_onset_eV": null, "reflectance_percent": {"450 nm": 40, "550 nm": 39, "633 nm": 36, "650 nm": 35}, "permittivity_at_633_nm": {"ε1": 8.9, "ε2": 9.0}, "interband_ε2": {"0.5 eV": 27, "0.75 eV": 15, "1 eV": 9.2, "1.25 eV": 5.3, "1.5 eV": 5.8, "2 eV": 9.2, "3 eV": 11, "5 eV": 7.9}, "colour_CIELAB": {"L*": 68, "a*": -2, "b*": -2, "C*": 2}, "sunlight_absorbed_by_an_opaque_piece_percent": 59, "daylight_through_a_10_nm_film_percent": 36, "width_of_hyperbolic_range_eV": 0.0, "absorption_of_a_small_sphere_in_water_um2_per_um3": {"400 to 700 nm": 13, "700 to 1350 nm": 9.2}, "mean_interband_ε2_from_800_to_2500_nm": 11}, "ground_state": {"method": "r²SCAN", "program": "dft", "energy_above_hull_meV_per_atom": 6, "magnetic_order": "none"}, "notes_on_the_results": {"notes": ["The free electrons' plasma energy is 3.01 eV (4.1 along b, 2.5 at 25° from c and 2.0 at 48° from a). The plasmon is given for light polarised in the direction in which the crystal conducts best. That polarisation's ε₁ first rises through zero at 1.34 eV, but with an ε₂ of 3.6 that is too damped to count as a plasmon. With such a loss a zero counts only if its width is under a fifth of its energy, and this one's width is 0.27 eV, which depends on the assumed damping. The lowest zero that is sharp, or has little loss, is the plasmon at 12.91 eV.", "Up to 8 eV, the mean ε₂ of the transitions between bands has a local peak of 12 at 2.8 eV. For light polarised in the direction in which the crystal conducts best, the ε₂ of the transitions between bands is already over 1 at 0.3 eV, the lowest energy that is looked at, so no onset is given. A clear window, in which it stays under 1 just above the plasmon, is looked for only where the plasmon lies under 5 eV.", "At 633 nm, depending on the polarisation, the reflectance runs from 33 to 38%, a contrast of 5 points.", "Between 0.5 and 5 eV, a small sphere of it in water absorbs with its most prominent peak at 1.23 eV, where its cross-section for each volume is 15 μm² per μm³ and ε is −3.1 + 4.2i for the polarisation that absorbs most. By 5 eV that cross-section has risen further, to 55. The sphere's plasmon needs ε₁ near −3.5 and a small ε₂.", "From 4.65 eV to 6.29 eV, ε₁ is negative for one polarisation and positive for another, and that is the widest of several such stretches. But to count as hyperbolic it has to be larger in size than ε₂ in both, and no such range is 0.05 eV wide. Within that stretch it comes nearest at 5.88 eV, where ε is −0.96 + 6.9i at 49° from a and 0.80 + 6.6i at 26° from c."]}, "run_times": {"this_property": ["r²SCAN single point with independent-particle optics (12 atoms, 288 k-points, 176 bands, k·p interpolation between the k-points): 62 s on 16 vCPUs (AMD EPYC)."]}}